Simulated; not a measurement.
{"formula": "Ti5MnSn3", "space_group": "P6_3/mcm", "property": "Bader charges", "method": {"name": "r²SCAN, with Bader's analysis of the density", "program": "our DFT code", "known_error": "In our tests on over 100 crystals, our DFT code's and VASP's mean charges of an element differed by 0.01 e in the median, and by about 0.3 e at most, in perchlorates, where our DFT code's match a calculation with all the electrons."}, "notes": ["Sites are numbered by element in the order of the structure's list, and are given only where an element's atoms differ by 0.05 e or more.", "A Bader charge is not an oxidation state: in a salt it's usually smaller, and in an alloy it also counts how the atoms share the space.", "Our own script averages the atoms' charges, and gives any maximum of the density on a bond between two like atoms of a non-metal or metalloid to those atoms.", "Electrons between the atoms, as in an electride, count as an atom's unless the density has a maximum there.", "The values leave out spin–orbit coupling.", "The remaining notes are on the crystal's structure and ground state.", "r²SCAN can give a metal moments that are too large, or that the real one lacks, and can choose the wrong order."], "structure": {"cell": {"a": 8.215, "c": 5.498}, "sites": [["Ti", "4d", "1/3", "2/3", 0], ["Ti", "6g", 0.2528, 0, 0.25], ["Mn", "2b", 0, 0, 0], ["Sn", "6g", 0.609, 0, 0.25]], "relaxed_in": "r²SCAN", "starting_structure": "a calculated one from the Materials Project"}, "values": {"mean_charges_e": {"Ti": 1.06, "Mn": -1.05, "Sn": -1.42}, "charges_of_unlike_sites_e": {"Ti1": 0.97, "Ti2": 1.12}, "mean_basin_volumes_Å3": {"Ti": 12.2, "Mn": 17.5, "Sn": 27.4}}, "ground_state": {"method": "r²SCAN", "program": "our DFT code", "energy_above_hull_meV_per_atom": 16, "magnetic_order": "antiferromagnetic"}, "run_times": {"this_property": ["Our DFT code, r²SCAN single point with Bader charges (36 atoms, 162 k-points, spin-polarised): 4.0 min on 16 vCPUs (AMD EPYC)."]}}